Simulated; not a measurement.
{"formula": "Na3Nd2TbS6", "space_group": "C2/m", "property": "refractive index and optical absorption", "method": {"name": "r²SCAN by independent particles, moved to HSE06's gap, without excitons, local fields, phonons or spin–orbit coupling", "program": "our DFT code", "known_error": "We have no test with 4f electrons held in the core, and in our tests on 54 other crystals with direct gaps over 1.2 eV, it missed the refractive index measured below the gap by 3% on average."}, "notes": ["The 4f electrons of Nd and Tb are held in the core, so every transition from or to them is missing, and the real crystal can absorb light below these onsets.", "The onsets share the error of HSE06's gap. In our tests on six semiconductors with 4f electrons in the core, HSE06's gap was narrower than the measured one, mostly an edge of absorption, by 0.35 eV on average and by up to 0.6.", "Coordinates of k are in the reciprocal axes of the conventional cell.", "The remaining notes are on the crystal's structure and ground state.", "Nd and Tb are calculated as trivalent, with their 4f electrons held in the core, so those moments and levels are left out. Their PAW files are pslibrary's, regenerated with an added f projector that was set by agreement with VASP.", "The gap in r²SCAN is usually too narrow, but the 4f levels that are left out, above all Pr's and Tb's, can really lie inside a wide gap, and make the real one narrower still."], "values": {"refractive_index_at_long_wavelengths": 2.23, "electronic_permittivity": 4.98, "refractive_index_at_589_nm": 2.35, "refractive_index_at_589_nm_by_polarisation": {"perpendicular to the ab plane": 2.25, "along a": 2.4, "along b": 2.4}, "birefringence_at_long_wavelengths": 0.123, "birefringence_at_589_nm": 0.151, "abbe_number": 14, "onset_of_direct_absorption_at_1_per_μm_eV": 3.76, "onset_above_band_gap_eV": 0.65, "onset_of_direct_absorption_at_10_per_μm_eV": 3.82, "direct_absorption_at_589_nm_per_μm": 0, "efficiency_of_an_ideal_solar_cell_0.5_μm_thick_by_direct_absorption_percent": 0.4}, "structure": {"cell": {"a": 7.066, "b": 12.24, "c": 7.045, "beta": 109.54}, "sites": [["Na", "2a", 0, 0, 0], ["Na", "4g", 0, 0.3336, 0], ["Nd", "4h", 0, 0.1666, 0.5], ["Tb", "2d", 0, 0.5, 0.5], ["S", "4i", 0.2519, 0, 0.7325], ["S", "8j", 0.2407, 0.3371, 0.7336]], "relaxed_in": "r²SCAN", "starting_structure": "a calculated one from the Alexandria database"}, "ground_state": {"method": "r²SCAN", "program": "our DFT code", "energy_above_hull_meV_per_atom": 3, "magnetic_order_without_4f_moments": "none"}, "notes_on_the_results": {"notes": ["Every transition is moved up by 0.57 eV, which makes the least direct gap 3.40 eV, as in HSE06. The band gap in HSE06 is 3.11 eV, and without phonons nothing is absorbed between the two.", "The transition across r²SCAN's least direct gap, at the zone-boundary point k = (0.5, 0.5, −0.5), is forbidden or nearly so: its Kane energy 2|p|²/m is under 0.01 eV. The first transition at that point whose mean Kane energy is 1 eV or more lies 0.39 eV higher.", "Direct absorption that is under 1 per μm, but can still matter in a thick piece, begins at the least direct gap of 3.40 eV.", "The polarisations' onsets lie close together: their spread, from where one reaches 1 per μm to where all do, is 0.01 eV.", "Up to 10 eV, the mean ε₂, smoothed by 0.1 eV, has peaks of 8.0 at 4.4 eV and 9.8 at 7.0 eV.", "Sunlight (AM1.5G) offers 1.3 mA/cm² above the band gap of 3.11 eV, of which a film 500 nm thick on a mirror, with no reflection at its front, absorbs 0.1 by direct transitions. With only the radiative loss of a perfect absorber with that gap, a film's efficiency would be 0.4%."]}, "run_times": {"this_property": ["Our DFT code, HSE06 single point with band energies (12 atoms, 36 k-points, bands at 3 k-points): 1.7 min on 16 vCPUs (Intel Xeon).", "Our DFT code, r²SCAN single point with independent-particle optics (12 atoms, 4×4×4 k-mesh, 117 bands, k·p interpolation between the k-points): 3.7 min on 4 vCPUs (Intel Xeon).", "Our DFT code, r²SCAN single point with independent-particle optics (12 atoms, 4×4×4 k-mesh, 1 k-point for the optics, 39 empty bands): 44 s on 4 vCPUs (Intel Xeon).", "Together these used 45 vCPU-minutes."]}}